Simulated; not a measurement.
{"formula": "ZnV2O6", "space_group": "C2/m", "property": "band gap under pressure", "method": {"name": "r²SCAN, from cells of slightly less and more volume with the shape and atoms relaxed, at 0 K", "program": "dft", "known_error": "In our tests of r²SCAN on nine mostly stiff crystals without moments, the gap's dE/d ln V was on average 1.0 eV from the measured one and its dE/dP 7 meV per GPa, though a soft crystal's error per GPa can be many times that."}, "notes": ["The remaining notes are on the crystal's structure and ground state.", "A measured crystal that otherwise matches it is reported with a distortion to a lower symmetry, which the calculated one lacks.", "In our tests on thirteen oxides of pentavalent V, the gap in r²SCAN was from 13% narrower than the measured one to 30% wider, and more often wider."], "structure": {"cell": {"a": 9.265, "b": 3.478, "c": 6.633, "beta": 110.35}, "sites": [["Zn", "2a", 0, 0, 0], ["V", "4i", 0.1958, 0, 0.6607], ["O", "4i", 0.0379, 0, 0.7276], ["O", "4i", 0.3059, 0, 0.4325], ["O", "4i", 0.3458, 0, 0.8888]], "relaxed_in": "r²SCAN", "starting_structure": "a measured one from the Crystallography Open Database"}, "values": {"gap_slope_with_pressure_meV_per_GPa": null, "gap_slope_with_log_volume_eV": null, "least_direct_gap_slope_with_log_volume_eV": null, "hydrostatic_bulk_modulus_GPa": null}, "ground_state": {"method": "r²SCAN", "program": "dft", "energy_above_hull_meV_per_atom": 4, "band_gap_eV": 2.62, "magnetic_order": "none"}, "notes_on_the_results": {"notes": ["Under pressure the stress doesn't follow the strain smoothly, as happens near a transition, so the numbers that follow may be far off, and don't count as results. With 2% less and more volume (steps of 0.02 in ln V), and the shape and atoms relaxed, the pressure changes by +0.81 and −0.43 GPa, which is a bulk modulus of 31.0 GPa. Each 1% of volume changes a by 0.18%, b by 0.01% and c by 0.43%, and the angles too. The r²SCAN gap changes by −68 meV when squeezed and by +64 meV when stretched, so dE/d ln V is 3.30 eV and dE/dP is −106.5 meV per GPa. The least direct gap changes by −60 meV when squeezed and by +61 meV when stretched, so its dE/d ln V is 3.01 eV and its dE/dP is −97.0 meV per GPa.", "The remaining notes are on the crystal's structure and ground state.", "The crystal's relaxation began in space group C2 with 9 atoms in the primitive cell, and ended within 0.03 Å of the higher symmetry of space group C2/m."]}, "run_times": {"this_property": ["r²SCAN relaxation in a fixed cell, 9 runs (9 atoms, 480 k-points): from 16 s (1 step) to 62 s (6 steps) on 16 vCPUs (AMD EPYC), summing to 4.7 min.", "r²SCAN single point with band energies, 3 runs (9 atoms, 108 k-points): from 11 s (bands at 88 k-points) to 19 s (bands at 93 k-points) on 4 vCPUs, summing to 46 s.", "Together these used 78 vCPU-minutes."]}}